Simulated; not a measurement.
{"formula": "Ti2FeNiSb2", "space_group": "I-42d", "property": "orbital make-up of the electronic states", "method": {"name": "r²SCAN, with Löwdin's projections of the states", "program": "our DFT code", "known_error": "In our tests on 61 crystals, our DFT code and VASP agreed within 0.05 eV on a centre and 1 point on a share nine times in ten, but another choice of orbitals often changes a share by 10 to 60% of itself, and typically moves a centre by 0.1 eV, or by 0.3 for an early metal's d and 0.7 for a metal's p."}, "notes": ["Our DFT code projects the states on free atoms' orbitals, made orthogonal by Löwdin's method, and our own script averages over energy, so counts and shares are approximate.", "A shell's centre is the mean energy of the middle 80% of its filled states, over all its element's atoms, and its marks are the means around their 10% and 90% points. Its count includes its share of the bonds, so a formally empty shell has one too.", "Energies are from the valence-band top, and states are counted down to −12 eV, or −17 for Ti 3d, Sb 5s and Sb 5p. A shell may have gaps between its marks, so its centre is a mean and needn't be a level. Weight in a distant band can pull a mark far out, and the centre too.", "The shares of the highest filled and the lowest empty state are means over any states that are degenerate with them. Those within 0.3 eV can differ, since a flatter band nearby can outweigh that state.", "The rest of the states lies in shells that aren't named, such as most elements' outer s, or in no orbital, as between the atoms. Most metals' empty p shells aren't projected on, so their neighbours' counts and shares take in part of that weight.", "These states are calculated without spin–orbit coupling, which would split Sb 5p."], "caution": "The crystal's structure or ground state is in some doubt; see the notes after the results.", "structure": {"cell": {"a": 5.883, "c": 11.745}, "sites": [["Ti", "8d", 0.2393, 0.25, 0.125], ["Fe", "4a", 0, 0, 0], ["Ni", "4b", 0, 0, 0.5], ["Sb", "8d", 0.7497, 0.25, 0.125]], "relaxed_in": "r²SCAN", "starting_structure": "a calculated one from the Open Quantum Materials Database"}, "values": {"filled_shells": {"Ti 3d": {"electrons_per_atom": 2.9, "centre_eV": -1.57, "lower_mark_eV": -4.6, "upper_mark_eV": -0.3}, "Fe 3d": {"electrons_per_atom": 7.2, "centre_eV": -1.07, "lower_mark_eV": -2.9, "upper_mark_eV": -0.3}, "Ni 3d": {"electrons_per_atom": 8.9, "centre_eV": -2.3, "lower_mark_eV": -3.6, "upper_mark_eV": -1.5}, "Sb 5s": {"electrons_per_atom": 1.5, "centre_eV": -10.09, "lower_mark_eV": -10.9, "upper_mark_eV": -7.3}, "Sb 5p": {"electrons_per_atom": 3.8, "centre_eV": -3.58, "lower_mark_eV": -5.4, "upper_mark_eV": -1.1}}, "shares_within_0.3_eV_of_the_valence_band_top_percent": {"Fe 3d": 44, "Ti 3d": 37, "Sb 5p": 9, "Ni 3d": 2, "the rest": 8}, "shares_within_0.3_eV_of_the_conduction_band_bottom_percent": {"Ti 3d": 57, "Ni 3d": 17, "Fe 3d": 15, "Sb 5p": 8, "the rest": 3}, "shares_of_the_highest_filled_state_percent": {"Fe 3d": 58, "Ti 3d": 21, "Sb 5p": 9, "Ni 3d": 3, "the rest": 9}, "shares_of_the_lowest_empty_state_percent": {"Ti 3d": 54, "Ni 3d": 22, "Fe 3d": 15, "Sb 5p": 7, "the rest": 3}}, "ground_state": {"method": "r²SCAN", "program": "our DFT code", "energy_above_hull_meV_per_atom": 0, "magnetic_order": "none"}, "notes_on_the_results": {"notes": ["The remaining notes are on the crystal's structure and ground state.", "Without spin–orbit coupling, a narrow gap in r²SCAN of a compound of Sb, Te, Hg or Tl can be too wide as well as too narrow."]}, "run_times": {"this_property": ["Our DFT code, r²SCAN single point with density of states (12 atoms, 6×6×6 k-mesh, 11×11×11 k-mesh for the density of states): 44 s on 16 vCPUs (AMD EPYC)."]}}